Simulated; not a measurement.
{"formula": "RaFe2Se4", "space_group": "I4/m", "property": "orbital make-up of the electronic states", "method": {"name": "r²SCAN+rVV10, with Löwdin's projections of the states", "program": "our DFT code", "known_error": "In our tests on 61 crystals, our DFT code and VASP agreed within 0.05 eV on a centre and 1 point on a share nine times in ten, but another choice of orbitals often changes a share by 10 to 60% of itself, and typically moves a centre by 0.1 eV, or by 0.3 for an early metal's d and 0.7 for a metal's p."}, "notes": ["Our DFT code projects the states on free atoms' orbitals, made orthogonal by Löwdin's method, and our own script averages over energy, so counts and shares are approximate.", "A shell's centre is the mean energy of the middle 80% of its filled states, over all its element's atoms, and its marks are the means around their 10% and 90% points. Its count includes its share of the bonds, so a formally empty shell has one too.", "Energies are from the valence-band top, and states are counted down to −12 eV, or −17 for Se 4p. A shell may have gaps between its marks, so its centre is a mean and needn't be a level. Weight in a distant band can pull a mark far out, and the centre too.", "The shares of the highest filled and the lowest empty state are means over any states that are degenerate with them. Those within 0.3 eV can differ, since a flatter band nearby can outweigh that state.", "The rest of the states lies in shells that aren't named, such as most elements' outer s, or in no orbital, as between the atoms. Most metals' empty p shells aren't projected on, so their neighbours' counts and shares take in part of that weight.", "The empty d shell of Ra is projected on for the shares, and not for the counts.", "The d shell of Ra is wide enough to take in part of the neighbours' states, so its weight in the filled states can be too high.", "These states are calculated without spin–orbit coupling, which would split Se 4p.", "The remaining notes are on the crystal's structure and ground state.", "Nearly all the compounds of Ra from which the hull is built are copies of like elements' compounds, so a missing competing phase is likelier than usual.", "Without a U, the gap in r²SCAN+rVV10 of a compound with moments on an open d shell can be several times too narrow.", "r²SCAN+rVV10 can choose the wrong magnetic order, or give one to a crystal that really has none."], "values": {"filled_shells": {"Fe 3d": {"electrons_per_atom": 6.4, "centre_eV": -3.51, "lower_mark_eV": -4.8, "upper_mark_eV": -1.1}, "Se 4p": {"electrons_per_atom": 4.8, "centre_eV": -2.52, "lower_mark_eV": -4.6, "upper_mark_eV": -0.7}}, "shares_within_0.3_eV_of_the_valence_band_top_percent": {"Se 4p": 80, "Fe 3d": 15, "Ra 6d": 3, "the rest": 2}, "shares_within_0.3_eV_of_the_conduction_band_bottom_percent": {"Fe 3d": 75, "Se 4p": 16, "Ra 6d": 3, "the rest": 5}, "shares_of_the_highest_filled_state_percent": {"Se 4p": 83, "Fe 3d": 13, "Ra 6d": 3, "the rest": 2}, "shares_of_the_lowest_empty_state_percent": {"Fe 3d": 82, "Se 4p": 11, "Ra 6d": 3, "the rest": 3}}, "structure": {"cell": {"a": 8.109, "c": 5.511}, "sites": [["Ra", "2a", 0, 0, 0], ["Fe", "4d", 0, 0.5, 0.25], ["Se", "8h", 0.2029, 0.383, 0]], "relaxed_in": "r²SCAN+rVV10", "starting_structure": "a calculated one, made by putting other elements into a structure from the Materials Project or the Crystallography Open Database, with its cell estimated from like compounds, by learned potentials and a fit to DFT's volumes"}, "ground_state": {"method": "r²SCAN+rVV10", "program": "our DFT code", "energy_above_hull_meV_per_atom": 0, "magnetic_order": "antiferromagnetic"}, "run_times": {"this_property": ["Our DFT code, r²SCAN+rVV10 single point with density of states, 2 runs (7 atoms, 6×6×6 k-mesh, 12×12×12 k-mesh for the density of states, spin-polarised): 48 to 88 s each on 16 vCPUs.", "Of these, the runs added for the analysis of the shells (methods run: r²SCAN+rVV10) used 13 vCPU-minutes.", "Of these, the runs added for the analysis of the band edges (methods run: r²SCAN+rVV10) used 23 vCPU-minutes.", "A calculation may also rest on runs that weren't added for it."]}}